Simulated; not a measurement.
{"formula": "Ta2SiTe4", "space_group": "P2_1/c", "property": "band gap under pressure", "method": {"name": "r²SCAN+rVV10, from cells of slightly less and more volume with the shape and atoms relaxed, at 0 K", "program": "dft", "known_error": "In our tests of r²SCAN on nine mostly stiff crystals without moments, the gap's dE/d ln V was on average 1.0 eV from the measured one and its dE/dP 7 meV per GPa, though a soft crystal's error per GPa can be many times that."}, "notes": ["Its molecules, chains or layers are only weakly bound to one another, so the modulus, and any slope per GPa, is rough.", "The slopes leave out spin–orbit coupling, which can change them."], "caution": "Some of these results are doubtful; see the notes after them.", "values": {"gap_slope_with_pressure_meV_per_GPa": -16.9, "gap_slope_with_log_volume_eV": 0.52, "least_direct_gap_slope_with_log_volume_eV": -0.35, "hydrostatic_bulk_modulus_GPa": 30.8}, "structure": {"cell": {"a": 6.342, "b": 7.87, "c": 15.09, "beta": 106.91}, "sites": [["Ta", "4e", 0.1463, 0.036, 0.2498], ["Ta", "4e", 0.3539, 0.7133, 0.2501], ["Si", "4e", 0.25, 0.1254, 0.7503], ["Te", "4e", 0.0644, 0.2364, 0.8808], ["Te", "4e", 0.116, 0.7347, 0.8806], ["Te", "4e", 0.3841, 0.5156, 0.6191], ["Te", "4e", 0.4349, 0.0152, 0.6195]], "relaxed_in": "r²SCAN+rVV10", "starting_structure": "a guess, made by putting other elements into another crystal's structure, and relaxing or resizing it with learned potentials"}, "ground_state": {"method": "r²SCAN+rVV10", "program": "dft", "energy_above_hull_meV_per_atom": 0, "band_gap_eV": 0.13, "band_gap_with_spin_orbit_eV": 0.09, "magnetic_order": "none"}, "notes_on_the_results": {"notes": ["With 1% less and more volume (steps of 0.01 in ln V), and the shape and atoms relaxed, the pressure changes by +0.33 and −0.29 GPa, which is a bulk modulus of 30.8 GPa. Each 1% of volume changes a by 0.13%, b by 0.09% and c by 0.72%, and the angles too.", "The r²SCAN+rVV10 gap changes by −5 meV when squeezed and by +5 meV when stretched, so dE/d ln V is 0.52 eV and dE/dP is −16.9 meV per GPa.", "The least direct gap changes by +4 meV when squeezed and by −3 meV when stretched, so its dE/d ln V is −0.35 eV and its dE/dP is 11.3 meV per GPa.", "A slope of under 1 eV in the volume is within the method's error, so even its sign is unsure.", "The remaining notes are on the crystal's structure and ground state.", "The ground state's band edges weren't searched for again with spin–orbit coupling, so its gap with that may be too wide.", "In r²SCAN+rVV10, a gap as narrow as this crystal's is often half the real one, or less."]}, "run_times": {"this_property": ["r²SCAN+rVV10 relaxation in a fixed cell, 7 runs (28 atoms, 60 k-points): from 39 s (1 step) to 88 s (5 steps) on 16 vCPUs (Intel Xeon), summing to 7.7 min.", "r²SCAN+rVV10 single point with band energies, 3 runs (28 atoms, 36 k-points, bands at 93 k-points): 50 to 96 s each on 16 vCPUs (Intel Xeon), summing to 3.3 min.", "Together these used 2.9 vCPU-hours."]}}